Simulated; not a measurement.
{"title": "Later ligand exchange, on amorphous SiO₂ with 4.1 OH per nm²: first MoCl₅ binds at O–H and loses Cl as HCl; then the grafted group loses Cl as HCl to another O–H; and in this step the grafted group loses Cl as HCl to another O–H", "sort": "later ligand exchange", "process": "Steps of this sort occur in a precursor's half-cycle of atomic layer deposition. These molecules and this surface are one of many combinations that were calculated for comparison, and need not be a working process.", "equation": "O–H* + (O)₂MoCl₃* → (O)₃MoCl₂* + HCl", "notation": "A star marks what is bound to the surface. The atoms before a grafted atom count the surface's hydrogens that its ligands have taken, and it may be bonded to more.", "surface": "amorphous SiO₂ with 4.1 OH per nm², carrying the product of O–H* + MoCl₅ → O–MoCl₄* + HCl, and then of O–H* + O–MoCl₄* → (O)₂MoCl₃* + HCl. Its Mo atom is bonded to two O of the face's own", "molecules": ["MoCl₅, molybdenum pentachloride", "HCl, hydrogen chloride"], "series": [{"series": "on several surfaces: first MoCl₅ binds at X–H and loses Cl as HCl; then the grafted group loses Cl as HCl to another X–H; and in this step the grafted group loses Cl as HCl to another X–H", "what_changes": "the surface", "here": "amorphous SiO₂ with 4.1 OH per nm²"}, {"series": "on amorphous SiO₂ with 4.1 OH per nm²: first MCl₅ binds at O–H and loses Cl as HCl; then the grafted group loses Cl as HCl to another O–H; and in this step the grafted group loses Cl as HCl to another O–H", "what_changes": "the central atom M", "here": "Mo"}, {"series": "on amorphous SiO₂ with 4.1 OH per nm²: MoCl₅ loses one Cl after another, the first as it arrives from the gas", "what_changes": "the number of ligands already lost", "here": 2}], "method": {"slab": "The slab was cut from a glass that the learned potential PET-MAD-S 1.6 quenched from the melt, and that r²SCAN+rVV10 relaxed to zero stress. Its lower part is held, and the cut bonds there are capped with H or OH. That potential chose which silanols to condense, and annealed the top, and r²SCAN+rVV10 then chose among several forms. This is one patch of 1.5 nm² of one glass, whose sites differ from each other and from other patches'. It has strained small rings, and hollows about 5 Å deep. The first exchange was kept to silanols with another Si's within 3.2 Å, so that a second is in reach. For this record DFT relaxed all but the 34 held atoms of the slab's 103 (MoSi₂₉H₁₀O₆₀Cl₃), in a periodic cell of 12.05 by 12.04 Å at 91° (1.45 nm²) that is 25 Å high.", "dft": "Plane-wave PAW DFT in our DFT code, with a cutoff of 540 eV (around which the plane waves fade out), the Γ point alone, Gaussian smearing of 0.01 eV and a dipole correction. Each gas is one molecule in a box, at the same cutoff. Structures were converged on r²SCAN+rVV10's own forces, to 0.03 eV/Å unless a doubt says otherwise, by our optimiser, in which a learned potential only chooses the next point. Each energy is then a single point with a search for lower electronic states, magnetic ones included. The values in HSE06-D3(BJ), rev-vdW-DF2 and RPBE are such single points on r²SCAN+rVV10's structures, and not those methods' own minima or saddles. RPBE has no dispersion term, so can put a state that dispersion binds, as it does a large adsorbed molecule, far too high.", "search": "Paths were searched with the potential PET-MAD (PET-MAD-S 1.6, learned from r²SCAN without spin), with D3(BJ) added. From 12 choices of reacting atoms it relaxed 213 poses with the bonds half made, tried to climb from 32 of them to saddles, and drove the bonds from 20 other starts, and found 38 paths, repeats included. The choices were of these sorts: at an OH bonded to one Si, with that group's own hydrogen; at an OH bonded to one Si, with the proton of a neighbour, an OH bonded to one Si. A second learned potential made 172 further searches for saddles. The path that is given began as the second potential's proposal. 8 of the lowest paths were then tried in DFT. The record gives one that runs downhill from the gas if there is one, and otherwise the lowest, preferring those without side reactions. Each saddle has a negative curvature in DFT, and was followed down on both sides. A lower path, or another reaction altogether, may exist.", "clusters": "A value “on a cluster” is the slab's in HSE06-D3(BJ), plus the named method's less HSE06-D3(BJ)'s on H6Cl3MoO6Si2, which is cut from each structure around the reacting atoms, with H on its 4 cut bonds. A gas is its own cluster. Those runs are our DFT code's, all-electron and scalar-relativistic, with the functionals in x2c-TZVPPall with added diffuse functions, and with no counterpoise correction. CCSD(T) is on restricted Hartree–Fock orbitals, with a frozen core and frozen natural orbitals, in x2c-TZVPPall, and MP2 adds the step to x2c-QZVPPall with diffuse functions, without extrapolating. Whatever the cluster leaves out, such as most of a molecule's binding by dispersion, stays the hybrid's. As a test of the cut, the change from r²SCAN+rVV10 to HSE06-D3(BJ) in the barrier differs by 0.06 eV between cluster and slab, or 8% of that value.", "zero_point_terms": "They are harmonic, from the vibrations of 12 atoms at and around the reacting bonds, with all the others held. Each is for r²SCAN+rVV10's own states, and needn't suit a method whose value is between others.", "warnings": "The optimiser's points go through the program's interface for dynamics, which can warn of a trajectory's energy whenever the search jumps to an unrelated structure. A real change of electronic state at a given structure shows against its single point, and is then listed as a doubt."}, "known_errors": ["This sort of step missed our check against measurements. Against 4 measured apparent activation energies, of silanes with silica's OH and of water with Al–CH₃, with zero-point terms added, r²SCAN+rVV10 was off by 0.27 eV on average (31% of their mean size), and too low in 2. On the same structures the error was 0.26 eV (30%) in HSE06-D3(BJ), 0.28 eV (33%) in rev-vdW-DF2, 0.48 eV (56%) in RPBE. Of 5 differences over 0.3 eV between those cases, r²SCAN+rVV10 had the right sign in 3, and was off by 0.45 eV (55%) on average. One reference was measured in supercritical CO₂, and one is our slope through two measured rates. No barrier of a metal precursor, or on a nitride, was checked. As a rough test of energies, one molecule's ligand exchanges in r²SCAN+rVV10 released this share of a whole cycle's measured heat, which includes the film's condensation: 72% for Al₂O₃.", "In 97 random steps of this kind, searched with one potential, a second search with twice the tries found a path more than 0.1 eV lower, or one with no barrier, in 16, where barriers averaged 0.9 eV. Three slower ones hadn't ended, and neither search can find a mechanism that wasn't among its routes.", "On our structures, mostly of non-metals, VASP's single points repeated 133 of r²SCAN+rVV10's barriers to 0.008 eV on average (1% of their mean size), and 159 reaction energies to 0.012 eV (1%). A finer k-mesh moved such values by under 0.01 eV on average (under 1%), and by 0.17 eV at most.", "Energies are electronic ones, extrapolated to no smearing, with no zero-point, thermal or entropy terms and no spin–orbit coupling. They hold for this slab and coverage, and the slab's size wasn't varied for this case."], "reacting_bonds": {"site_and_mechanism": "at an OH bonded to one Si, with the proton of a neighbour, an OH bonded to one Si", "bonds_to_form": ["H99–Cl101", "Mo100–O95"], "bonds_to_break": ["O98–H99"], "pairs_that_the_search_drew_together": ["H96–O98"], "bonds_free_to_break_or_stay": ["Mo100–Cl101", "O95–H96"]}, "outcome": "One saddle was found on the path. The path's largest rise is from the surface before the step to the products apart.", "values": [{"quantity": "barrier", "definition": "The energy of the saddle less that of the surface before the step. The path itself starts 0.06 eV above the latter, and no barrier between those two was calculated.", "eV": {"r²SCAN+rVV10": 0.8, "CCSD(T) on a cluster": 0.97, "HSE06-D3(BJ)": 1.01, "rev-vdW-DF2": 0.73, "RPBE": 0.94, "ωB97M-V on a cluster": 1.03}, "agreement": "The slab's 3 methods with dispersion span 0.28 eV, or 35% of r²SCAN+rVV10's value.", "zero_point_term_to_add_eV": {"r²SCAN+rVV10": -0.11}}, {"quantity": "reverse barrier", "definition": "The energy of the saddle less that of the path's end.", "eV": {"r²SCAN+rVV10": 0.02, "CCSD(T) on a cluster": 0.1, "HSE06-D3(BJ)": 0.06, "rev-vdW-DF2": 0.01, "RPBE": 0.08, "ωB97M-V on a cluster": 0.12}, "agreement": "The slab's 3 methods with dispersion span 0.05 eV.", "zero_point_term_to_add_eV": {"r²SCAN+rVV10": -0.04}}, {"quantity": "largest rise", "definition": "Each method's own largest rise from one state to a later one, between the reactants and the products, among the states that it calculated. In r²SCAN+rVV10 it's from the surface before the step to the products apart.", "eV": {"r²SCAN+rVV10": 1.07, "CCSD(T) on a cluster": 0.97, "HSE06-D3(BJ)": 1.05, "rev-vdW-DF2": 0.91, "RPBE": 0.94, "ωB97M-V on a cluster": 1.03}, "agreement": "The slab's 3 methods with dispersion span 0.16 eV, or 15% of r²SCAN+rVV10's value.", "zero_point_term_to_add_eV": {"r²SCAN+rVV10": -0.14}}, {"quantity": "reaction energy", "definition": "The energy of the products apart less that of the surface before the step. It's negative where the step releases energy. The surface after was relaxed from this path's end, and may not be in its lowest form.", "eV": {"r²SCAN+rVV10": 1.07, "CCSD(T) on a cluster": 0.95, "HSE06-D3(BJ)": 1.05, "rev-vdW-DF2": 0.91, "RPBE": 0.43, "ωB97M-V on a cluster": 1.03}, "agreement": "The slab's 3 methods with dispersion agree on the sign, and span 0.16 eV, or 15% of r²SCAN+rVV10's value. RPBE, without dispersion, has the same sign as r²SCAN+rVV10.", "zero_point_term_to_add_eV": {"r²SCAN+rVV10": -0.14}}, {"quantity": "reaction energy before anything leaves", "definition": "The energy of the path's end less that of the surface before the step.", "eV": {"r²SCAN+rVV10": 0.78, "CCSD(T) on a cluster": 0.87, "HSE06-D3(BJ)": 0.95, "rev-vdW-DF2": 0.72, "RPBE": 0.86, "ωB97M-V on a cluster": 0.91}, "agreement": "The slab's 3 methods with dispersion agree on the sign, and span 0.23 eV, or 29% of r²SCAN+rVV10's value. RPBE, without dispersion, has the same sign as r²SCAN+rVV10.", "zero_point_term_to_add_eV": {"r²SCAN+rVV10": -0.07}}, {"quantity": "desorption energy of what leaves", "definition": "The energy of the products apart less that of the path's end. It includes the surface's relaxation afterwards, and no barrier to it was searched for.", "eV": {"r²SCAN+rVV10": 0.28, "CCSD(T) on a cluster": 0.08, "HSE06-D3(BJ)": 0.1, "rev-vdW-DF2": 0.19, "RPBE": -0.43, "ωB97M-V on a cluster": 0.12}, "agreement": "The slab's 3 methods with dispersion agree on the sign, and span 0.18 eV, or 64% of r²SCAN+rVV10's value. RPBE, without dispersion, has the opposite sign to r²SCAN+rVV10.", "zero_point_term_to_add_eV": {"r²SCAN+rVV10": -0.07}}], "rate_constants": {"about": "log₁₀ of rates in s⁻¹ over one saddle at one site, by harmonic transition-state theory. Each takes its method's energies, and r²SCAN+rVV10's quantum vibrations of the atoms that the zero-point terms cover, with those under 50 cm⁻¹ raised to that. The spread is that of the methods with dispersion. It isn't the whole error, since tunnelling, other paths, anharmonic motion and the other atoms' entropy are left out. None is given where a barrier is too low for the theory, or from a molecule that the method binds by under 3kT. They haven't been checked against measurements, and aren't rates of growth or etching.", "tables": [{"of": "From the surface before the step over the saddle. The products lie above this saddle, so the whole step can be far slower.", "rates": [{"celsius": 100, "log10_per_second": {"r²SCAN+rVV10": 2.4, "CCSD(T) on a cluster": 0.2, "HSE06-D3(BJ)": -0.4, "rev-vdW-DF2": 3.4, "RPBE": 0.6, "ωB97M-V on a cluster": -0.6}, "spread_in_decades": 4.0}, {"celsius": 200, "log10_per_second": {"r²SCAN+rVV10": 4.4, "CCSD(T) on a cluster": 2.6, "HSE06-D3(BJ)": 2.1, "rev-vdW-DF2": 5.1, "RPBE": 2.9, "ωB97M-V on a cluster": 2.0}, "spread_in_decades": 3.1}, {"celsius": 300, "log10_per_second": {"r²SCAN+rVV10": 5.6, "CCSD(T) on a cluster": 4.1, "HSE06-D3(BJ)": 3.7, "rev-vdW-DF2": 6.2, "RPBE": 4.4, "ωB97M-V on a cluster": 3.6}, "spread_in_decades": 2.6}, {"celsius": 400, "log10_per_second": {"r²SCAN+rVV10": 6.5, "CCSD(T) on a cluster": 5.2, "HSE06-D3(BJ)": 4.9, "rev-vdW-DF2": 7.0, "RPBE": 5.5, "ωB97M-V on a cluster": 4.8}, "spread_in_decades": 2.2}]}]}, "notes": ["A separate search over sites and conformers found no product of this equation alone that lies more than 0.05 eV below this path's."], "states": {"about": "All of these are r²SCAN+rVV10's, unless a key names another method. An atom's number is its place in the cell, and a bonded neighbour is any atom within about 1.3 times the sum of the covalent radii, which at a saddle can be a mere contact. Energies count from the surface before the step, with any arriving gas far away. An imaginary wavenumber is from DFT's curvature along a direction that the optimiser's model gave, so its size is a lower limit. Stiff vibrations are the harmonic ones above 1300 cm⁻¹, of the atoms around the reacting bonds alone. Atoms' moments are Hirshfeld's. A slab's gap and edges are those of the whole thin slab at its k-points, surface states and underside included, so they aren't the material's own. Where a molecule has no bound empty level, its LUMO is a state of its box. The dipole is the whole cell's, and is positive where its positive end is on top.", "in_order": [{"state": "the surface before the step", "is": "a minimum", "energy_eV": 0.0, "lengths_Å": {"H99–Cl101": 5.92, "Mo100–O95": 3.01, "O98–H99": 0.96, "H96–O98": 2.0, "Mo100–Cl101": 2.24, "O95–H96": 0.97}, "stiff_vibrations_per_cm": [3649, 3809], "bonded_neighbours_Å": {"O95": "H96 0.97, Si72 1.63", "H96": "O95 0.97", "O98": "H99 0.96, Si79 1.63", "H99": "O98 0.96", "Mo100": "O97 1.83, O94 1.84, Cl101 2.24, Cl103 2.32, Cl102 2.38", "Cl101": "Mo100 2.24"}, "bader_charges_e": {"O95": -1.47, "H96": 0.63, "O98": -1.44, "H99": 0.62, "Mo100": 2.35, "Cl101": -0.43}, "moments_muB": {"cell": 1.0, "Mo100": 0.76}, "gap_eV": {"r²SCAN+rVV10": 0.96, "HSE06-D3(BJ)": 2.21}, "band_edges_from_the_vacuum_eV": {"r²SCAN+rVV10": {"highest_filled": -6.36, "lowest_empty": -5.4}, "HSE06-D3(BJ)": {"highest_filled": -7.28, "lowest_empty": -5.08}}, "dipole_e_Å": -0.65}, {"state": "the path's start", "is": "a minimum", "energy_eV": 0.06, "lengths_Å": {"H99–Cl101": 2.48, "Mo100–O95": 2.42, "O98–H99": 0.97, "H96–O98": 1.85, "Mo100–Cl101": 2.38, "O95–H96": 0.98}}, {"state": "the saddle", "is": "a saddle", "energy_eV": 0.8, "lengths_Å": {"H99–Cl101": 1.46, "Mo100–O95": 2.11, "O98–H99": 1.35, "H96–O98": 0.99, "Mo100–Cl101": 2.64, "O95–H96": 1.8}, "angles_deg": {"O98–H99–Cl101": 165, "Mo100–Cl101–H99": 91, "Cl101–Mo100–O95": 90, "H96–O95–Mo100": 104}, "imaginary_wavenumber_per_cm": 183, "stiff_vibrations_per_cm": [1343, 3301], "bonded_neighbours_Å": {"O95": "Si72 1.62, Mo100 2.11", "H96": "O98 0.99", "O98": "H96 0.99, Si79 1.67", "H99": "Cl101 1.46", "Mo100": "O97 1.84, O94 1.89, O95 2.11, Cl103 2.26, Cl102 2.33, Cl101 2.64, Si72 2.70", "Cl101": "H99 1.46, Mo100 2.64"}, "bader_charges_e": {"O95": -1.46, "H96": 0.65, "O98": -1.4, "H99": 0.5, "Mo100": 2.4, "Cl101": -0.49}, "moments_muB": {"cell": 1.0, "Mo100": 0.78}, "gap_eV": {"r²SCAN+rVV10": 0.74, "HSE06-D3(BJ)": 2.02}, "dipole_e_Å": -0.85}, {"state": "the path's end", "is": "a minimum", "energy_eV": 0.78, "lengths_Å": {"H99–Cl101": 1.34, "Mo100–O95": 2.03, "O98–H99": 1.65, "H96–O98": 0.97, "Mo100–Cl101": 2.81, "O95–H96": 2.0}, "stiff_vibrations_per_cm": [2179, 3625], "bonded_neighbours_Å": {"O95": "Si72 1.64, Mo100 2.03", "H96": "O98 0.97", "O98": "H96 0.97, Si79 1.64", "H99": "Cl101 1.34", "Mo100": "O97 1.81, O94 1.93, O95 2.03, Cl103 2.27, Cl102 2.33, Cl101 2.81, Si72 2.68", "Cl101": "H99 1.34, Mo100 2.81"}, "bader_charges_e": {"O95": -1.41, "H96": 0.64, "O98": -1.42, "H99": 0.42, "Mo100": 2.4, "Cl101": -0.39}, "moments_muB": {"cell": 1.0, "Mo100": 0.78}, "gap_eV": {"r²SCAN+rVV10": 0.8, "HSE06-D3(BJ)": 2.08}, "dipole_e_Å": -0.88}, {"state": "the surface after the step", "is": "a minimum", "lengths_Å": {"Mo100–O95": 2.07, "H96–O98": 0.97, "O95–H96": 2.0}, "stiff_vibrations_per_cm": [3684], "bonded_neighbours_Å": {"O95": "Si72 1.62, Mo100 2.07", "H96": "O98 0.97", "O98": "H96 0.97, Si79 1.61", "Mo100": "O97 1.82, O94 1.87, O95 2.07, Cl102 2.24, Cl103 2.27, Si72 2.67"}, "bader_charges_e": {"O95": -1.45, "H96": 0.63, "O98": -1.46, "Mo100": 2.38}, "moments_muB": {"cell": 1.0, "Mo100": 0.77}, "gap_eV": {"r²SCAN+rVV10": 0.84, "HSE06-D3(BJ)": 2.14}, "band_edges_from_the_vacuum_eV": {"r²SCAN+rVV10": {"highest_filled": -6.42, "lowest_empty": -5.58}, "HSE06-D3(BJ)": {"highest_filled": -7.39, "lowest_empty": -5.24}}, "dipole_e_Å": -0.72}, {"state": "the leaving gas", "is": "a molecule of HCl", "lengths_Å": {"H99–Cl101": 1.28}, "stiff_vibrations_per_cm": [2969], "bonded_neighbours_Å": {"H99": "Cl101 1.28", "Cl101": "H99 1.28"}, "bader_charges_e": {"H99": 0.29, "Cl101": -0.29}, "homo_lumo_gap_eV": {"r²SCAN+rVV10": 7.77, "HSE06-D3(BJ)": 8.29}}]}, "structures": {"about": "Positions in Å of the reacting groups and the atoms that hold them, with the vacuum along +z. The slab is periodic in its plane, so two bonded atoms may be printed a cell apart. The minima and saddles are r²SCAN+rVV10's.", "the path's start": "Si72 8.57 5.75 14.51; Si79 11.28 6.59 14.86; O94 7.43 5.66 15.68; O95 9.24 4.27 14.86; H96 10.20 4.26 15.05; O97 7.12 2.90 16.10; O98 11.58 5.27 15.78; H99 11.31 5.33 16.71; Mo100 7.98 4.38 16.93; Cl101 9.31 6.04 17.98; Cl102 9.66 2.94 17.60; Cl103 6.52 4.42 18.60", "the saddle": "Si72 8.53 5.79 14.54; Si79 11.23 6.63 14.81; O94 7.42 5.86 15.77; O95 9.18 4.38 15.02; H96 10.86 4.64 15.62; O97 7.12 2.88 16.09; O98 11.43 5.40 15.92; H99 10.69 5.75 16.99; Mo100 8.00 4.35 16.77; Cl101 9.61 6.11 17.90; Cl102 9.61 2.96 17.70; Cl103 6.57 4.77 18.47", "the path's end": "Si72 8.51 5.83 14.58; Si79 11.25 6.60 14.83; O94 7.39 5.89 15.78; O95 9.16 4.41 15.08; H96 11.05 4.60 15.72; O97 7.09 2.85 16.08; O98 11.55 5.41 15.92; H99 10.65 5.87 17.22; Mo100 7.97 4.30 16.71; Cl101 9.58 6.23 17.95; Cl102 9.61 3.02 17.76; Cl103 6.63 4.83 18.48"}, "run_times": ["search for the lowest product with the learned potential PET-MAD and D3(BJ), 3 runs (103 to 107 atoms): 542 to 873 s each on 16 vCPUs (AMD EPYC, Intel Xeon).", "first guesses at the step's saddles with the learned potential PET-MAD and D3(BJ), 3 runs (103 to 107 atoms): 446 to 925 s each on 16 vCPUs (AMD EPYC, Intel Xeon).", "relaxations with a learned potential, and not DFT, 3 runs (101 to 105 atoms): 10 to 56 s each on one shared H100.", "checks of the proposed structures with the learned potential PET-MAD and D3(BJ), 4 runs (103 to 107 atoms): 33 to 263 s each on 8 vCPUs (AMD EPYC, Intel Xeon).", "r²SCAN+rVV10 relaxation in our DFT code, with the learned potential PET-MAD choosing the steps, 16 runs (101 to 105 atoms): 56 to 301 s each on 16 vCPUs (AMD EPYC).", "r²SCAN+rVV10 single point in our DFT code, with a search for lower electronic states, 19 runs (101 to 105 atoms): 40 to 186 s each on 16 vCPUs (AMD EPYC).", "r²SCAN+rVV10 relaxation of a molecule in our DFT code, with the learned potential PET-MAD choosing the steps, 2 runs (2 to 6 atoms): 35 to 64 s each on 8 vCPUs (AMD EPYC, Intel Xeon).", "r²SCAN+rVV10 single point of a molecule in our DFT code, with a search for lower electronic states, 2 runs (2 to 6 atoms): 32 to 55 s each on 8 vCPUs (AMD EPYC, Intel Xeon).", "search for the step's paths with the learned potential PET-MAD and D3(BJ) (103 atoms): 2,774 s on 16 vCPUs (Intel Xeon).", "searches for saddles and their ends with a learned potential, and not DFT, 3 runs (103 atoms): 34 to 195 s each on one shared H100.", "turning groups about their bonds, with no energies: 2 s on 4 vCPUs (AMD EPYC).", "r²SCAN+rVV10 search for saddles and their ends in our DFT code, with the learned potential PET-MAD choosing the steps (103 atoms): 3,124 s on 16 vCPUs (AMD EPYC).", "rev-vdW-DF2 single point of a molecule in our DFT code, with a search for lower electronic states (2 atoms): 16 s on 8 vCPUs (AMD EPYC).", "RPBE single point of a molecule in our DFT code, with a search for lower electronic states (2 atoms): 10 s on 8 vCPUs (AMD EPYC).", "HSE06-D3(BJ) single point of a molecule in our DFT code, with a search for lower electronic states (2 atoms): 11 s on 8 vCPUs (AMD EPYC).", "rev-vdW-DF2 single point in our DFT code, with a search for lower electronic states (103 atoms): 67 s on 16 vCPUs (AMD EPYC).", "RPBE single point in our DFT code, with a search for lower electronic states (103 atoms): 64 s on 16 vCPUs (AMD EPYC).", "HSE06-D3(BJ) single point in our DFT code, with a search for lower electronic states (103 atoms): 17 s on one H200.", "rev-vdW-DF2 single points on 3 structures in our DFT code, with a search for lower electronic states (103 atoms): 243 s on 16 vCPUs (AMD EPYC).", "RPBE single points on 3 structures in our DFT code, with a search for lower electronic states (103 atoms): 180 s on 16 vCPUs (AMD EPYC).", "HSE06-D3(BJ) single points on 3 structures in our DFT code, with a search for lower electronic states (103 atoms): 46 s on one H200.", "r²SCAN+rVV10 force constants by finite differences in our DFT code, 4 runs (101 to 103 atoms): 1,015 to 1,298 s each on 16 vCPUs (AMD EPYC).", "r²SCAN+rVV10 force constants by finite differences in our DFT code (2 atoms): 43 s on 8 vCPUs (Intel Xeon).", "single points of a molecule or a capped cluster in HSE06-D3(BJ), ωB97M-V, r²SCAN+rVV10, in a triple-zeta basis, in our DFT code, 5 runs (2 to 18 atoms): 6 to 189 s each on 8 vCPUs (AMD EPYC, Intel Xeon).", "CCSD(T) of a molecule or a capped cluster in a triple-zeta basis, with MP2 in a quadruple-zeta one, in our DFT code, 4 runs (16 to 18 atoms): 1,092 to 2,153 s each on 32 vCPUs (AMD EPYC).", "CCSD(T) of a molecule or a capped cluster in a triple-zeta basis, with MP2 in a quadruple-zeta one, in our DFT code (2 atoms): 4 s on 8 vCPUs (Intel Xeon)."]}